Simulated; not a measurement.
{"formula": "Mn5Fe5Si2C2", "space_group": "Cmcm", "property": "Bader charges", "method": {"name": "r²SCAN, with Bader's analysis of the density", "program": "our DFT code", "known_error": "In our tests on over 100 crystals, our DFT code's and VASP's mean charges of an element differed by 0.01 e in the median, and by about 0.3 e at most, in perchlorates, where our DFT code's match a calculation with all the electrons."}, "notes": ["Sites are numbered by element in the order of the structure's list, and are given only where an element's atoms differ by 0.05 e or more.", "A Bader charge is not an oxidation state: in a salt it's usually smaller, and in an alloy it also counts how the atoms share the space.", "Our own script averages the atoms' charges, and gives any maximum of the density on a bond between two like atoms of a non-metal or metalloid to those atoms.", "Electrons between the atoms, as in an electride, count as an atom's unless the density has a maximum there.", "The remaining notes are on the crystal's structure and ground state.", "r²SCAN puts the magnetic metals Cr, Fe and Co too low in energy beside many of their compounds, so one that has been made can seem unstable, most of all where that element is among its competing phases.", "r²SCAN can give a metal moments that are too large, or that the real one lacks, and can choose the wrong order.", "r²SCAN's large moments on Mn made several metals' volumes over 5% too large in our tests."], "values": {"mean_charges_e": {"Mn": 0.51, "Fe": 0.21, "Si": -0.45, "C": -1.35}, "charges_of_unlike_sites_e": {"Mn1": 0.43, "Mn2": 0.53, "Fe1": 0.31, "Fe2": 0.17, "Fe3": 0.19}, "mean_basin_volumes_Å3": {"Mn": 11.4, "Fe": 10.2, "Si": 13.9, "C": 9.2}}, "structure": {"cell": {"a": 10.175, "b": 8.12, "c": 7.446}, "sites": [["Mn", "4c", 0, 0.0368, 0.25], ["Mn", "16h", 0.1485, 0.1617, 0.5593], ["Fe", "4c", 0, 0.6504, 0.25], ["Fe", "8e", 0.3757, 0, 0], ["Fe", "8g", 0.1202, 0.3217, 0.25], ["Si", "8g", 0.2453, 0.5894, 0.25], ["C", "8f", 0, 0.312, 0.0332]], "relaxed_in": "r²SCAN", "starting_structure": "a calculated one from the Materials Project"}, "ground_state": {"method": "r²SCAN", "program": "our DFT code", "energy_above_hull_meV_per_atom": 38, "magnetic_order": "ferrimagnetic"}, "notes_on_the_results": {"notes": ["The remaining notes are on the crystal's structure and ground state.", "The crystal's relaxation began in space group Cmc2_1 with 28 atoms in the primitive cell, and ended within 0.03 Å of the higher symmetry of space group Cmcm."]}, "run_times": {"this_property": ["Our DFT code, r²SCAN single point with Bader charges (28 atoms, 300 k-points, spin-polarised): 3.3 min on 16 vCPUs (Intel Xeon)."]}}